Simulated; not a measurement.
{"formula": "DyPt4In4", "space_group": "P6_3/mmc", "property": "Bader charges", "method": {"name": "r²SCAN, with Bader's analysis of the density", "program": "our DFT code", "known_error": "In our tests on ten compounds of lanthanides with 4f in the core, our DFT code's charge on the lanthanide was 0.03 to 0.08 e higher than VASP's, and no other element's differed by more."}, "notes": ["A Bader charge is not an oxidation state: in a salt it's usually smaller, and in an alloy it also counts how the atoms share the space.", "Our own script averages the atoms' charges, and gives any maximum of the density on a bond between two like atoms of a non-metal or metalloid to those atoms.", "Electrons between the atoms, as in an electride, count as an atom's unless the density has a maximum there.", "The values leave out spin–orbit coupling.", "The remaining notes are on the crystal's structure and ground state.", "Dy is calculated as trivalent, with its 4f electrons held in the core, so their moment and levels are left out. Its PAW file is pslibrary's, regenerated with an added f projector that was set by agreement with VASP.", "The ground state's values with spin–orbit coupling are our DFT code's without it, plus the changes that VASP finds in r²SCAN, since our DFT code can't add it with our PAW files that hold 4f electrons in the core."], "structure": {"cell": {"a": 4.564, "c": 20.041}, "sites": [["Dy", "2c", "1/3", "2/3", 0.25], ["Pt", "4f", "1/3", "2/3", 0.0948], ["Pt", "4f", "1/3", "2/3", 0.6803], ["In", "4e", 0, 0, 0.1416], ["In", "4f", "1/3", "2/3", 0.5417]], "relaxed_in": "r²SCAN", "starting_structure": "a calculated one from the Materials Project"}, "values": {"mean_charges_e": {"Dy": 1.74, "Pt": -1.14, "In": 0.71}, "mean_basin_volumes_Å3": {"Dy": 15.5, "Pt": 23.1, "In": 18.2}}, "ground_state": {"method": "r²SCAN", "program": "our DFT code", "energy_above_hull_meV_per_atom": 0, "magnetic_order_without_4f_moments": "none"}, "run_times": {"this_property": ["Our DFT code, r²SCAN single point with Bader charges (18 atoms, 363 k-points): 15 s on 16 vCPUs (AMD EPYC)."]}}